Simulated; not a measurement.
{"formula": "HfCd", "space_group": "P4/nmm", "property": "electric field gradients and quadrupole couplings", "method": {"name": "r²SCAN", "program": "dft", "known_error": "In our tests on 74 crystals, 83 quadrupole couplings of various elements lay typically 10% from the measured ones, and within 25% four times in five, though small ones can be far off."}, "notes": ["The gradients are for atoms at rest. Vzz is the tensor's principal value of largest size. A coupling is the size of eQVzz/h, for the isotope's tabulated quadrupole moment Q (Stone, IAEA, INDC(NDS)-0833, 2021).", "Spin–orbit coupling is left out, which can move the gradients at and beside Hf. In our tests it moved some heavy elements' by next to nothing, and Bi's in Bi₂Se₃ by over half."], "caution": "Some of these results are doubtful; see the notes after them.", "values": {"sites": {"Hf": {"Vzz_1e21_V_per_m2": -1.95, "asymmetry": 0.0, "Vzz_axis": "along c", "isotope": "177Hf", "quadrupole_coupling_size_MHz": 159, "highest_NQR_line_MHz": 34.0}, "Cd": {"Vzz_1e21_V_per_m2": -6.73, "asymmetry": 0.0}}}, "structure": {"origin_choice": 2, "cell": {"a": 3.056, "c": 9.123}, "sites": [["Hf", "2c", 0.25, 0.25, 0.1191], ["Cd", "2c", 0.25, 0.25, 0.6218]], "relaxed_in": "r²SCAN", "starting_structure": "a calculated one from the Materials Project"}, "ground_state": {"method": "r²SCAN", "program": "dft", "energy_above_hull_meV_per_atom": 0, "magnetic_order": "none"}, "notes_on_the_results": {"notes": ["At Cd, a coarser mesh of k-points may change the gradient by up to a quarter, or by 0.04 × 10²¹ V/m² where it is small."]}, "run_times": {"this_property": ["r²SCAN single point with electric field gradients (4 atoms, 11,664 k-points): 17 s on 16 vCPUs (AMD EPYC).", "r²SCAN single point with electric field gradients (4 atoms, 4,704 k-points): 30 s on 4 vCPUs (AMD EPYC).", "Together these used 6.5 vCPU-minutes."]}}